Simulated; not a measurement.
{"subject": "A step of wet etching: the Si–Si bond of SiF₃–SiF₃, attacked in water by peracetic acid, as an oxidant, with 3 further water molecules", "context": "The cluster is a free molecule that stands for one site of silicon, with no lattice to hold it. The etchant is met in mixtures of HF, H₂O₂ and acetic acid. Clusters and etchants are crossed systematically, so this needn't be a workable etch, and one step's rate isn't a film's etch rate.", "cluster_smiles": "F[Si:1](F)(F)[Si:2](F)(F)F", "etchant_smiles": "[OH:3][O:4]C(C)=O", "numbered_atoms": "1 is the centre, 2 leaves it, and 3 or an atom like it attacks, and parts from 4. Protons on N, O, S and halogens are free to move, so the names are of the starting forms.", "total_charge": 0, "method": {"search": "A learned potential (OrbMol-v2), with a correction for the solvent that we fitted to DFT, searched at random for the complexes, intermediates and saddles, with protons passing directly or by way of the other molecules. It kept only paths on which the named etchant breaks the named bond, though a water may bind the centre too, and which leave the cluster's other bonds whole. So an attack by another of the molecules, on another bond or on a capping group may be faster. Most of that search ran on a quicker network that we taught to copy the potential, which then refined the lowest. All structures are closed shells, so no path by way of radicals, or of the solid's own electrons and holes, was searched.", "structures_and_vibrations": "B3LYP-D4 in PySCF, in a C-PCM continuum of water with SMD's radii (but at least 2 Å for metals), then converged the lowest candidates, followed each saddle downhill to both its ends by relaxations in short steps, and gave the vibrations, by differences of its forces. Its basis is def2-SVP on H to F, and def2-TZVP on heavier atoms without the main groups' f functions, with diffuse functions on N, chalcogens and halogens. Every structure, vibration and energy here is from DFT or beyond. ", "energies": "Final energies are single points by PySCF, in the def2-TZVPD basis with density fitting, in SMD's continuum of water at 25 °C, with SMD18's radii for Br and I and at least 2 Å for each metal. Elements past Kr have def2's scalar-relativistic core potentials, and there is no other relativity, no spin–orbit coupling and no counterpoise correction. The second continuum is C-PCM, with 1.2 times the van der Waals radii (1.32 Å for H, and at least 2.4 Å for metals) and no surface tensions. The values in a vacuum are on the same structures. There most ions with two or more negative charges don't bind their last electrons, which only the basis holds in. CCSD(T) is a composite estimate of its basis limit in a vacuum, with ωB97M-V's solvation energy added: Hartree–Fock in quadruple zeta, MP2's correlation extrapolated from triple and quadruple zeta (both by PySCF), and Psi4's DLPNO-CCSD(T) less its local MP2 in triple zeta, with its normal cut-offs, but for a tight one on pairs and looser ones on triples. The bases are jun-cc-pV(n+d)Z for H, B to F and Al to Cl, cc-pwCVnZ for the d block, and aug-cc-pwCVnZ less its highest diffuse shell for the heavier p block, with core potentials from Cu on. The d block's outer cores and the heavier p block's d shells are correlated, and other cores are frozen. On 14 small reactions of ours, the local approximation was 0.014 eV (0.6% of their mean size) from canonical CCSD(T) on average, and at most 0.04 eV (3%), and bound every complex a little too weakly.", "charges_and_bond_orders": "Charges, Wiberg's bond orders (both in intrinsic atomic orbitals) and frontier levels are ωB97M-V's in SMD. Atoms are numbered by their lines in that point's own structure, and angles are in degrees.", "free_energies": "A free energy adds to each method's energy the zero-point and thermal terms of a rigid rotor and harmonic oscillator, with Grimme's free-rotor entropy for soft modes, at 1 mol/L. Each state is the lowest arrangement that was found for it, with no symmetry number or entropy of conformers, so values are for one bond. Changes of conformer and of hydrogen bonds, the moves of protons away from an intermediate's centre or within the reactants' and products' complexes, and a metal's uptake of water are all taken to be fast.", "barriers_and_rates": "The barrier is the largest rise in free energy along the path, from the separate reactants, their complex, or any intermediate that is reached before that rise's top. B3LYP-D4, with estimated thermal terms, judges which minima off the path are so reached. But where such a minimum seemed deep enough to raise the barrier, and its way in lay within about 30 kJ/mol of that top, ωB97M-V at 25 °C settles it for all methods. Every method's barrier is along the path that is lowest by ωB97M-V, which needn't be its own lowest. Rates are Eyring's, with no tunnelling or recrossing. The continuum is that of pure water at 25 °C at every temperature, which is a rough stand-in for a hot or concentrated bath, and its own entropy is counted in the energy. Bringing molecules together costs a gas's entropy here, so a barrier from the separate reactants probably grows too fast with temperature, by roughly 15 kJ/mol in 100 K, and these rates give no reliable activation energy."}, "known_errors": "These calculations missed their check against measurements, in every method. On 31 measured rates of molecules in water, ωB97M-V's barriers are 13 kJ/mol (17%) off on average, which is over a hundredfold in rate. It orders 49 of 53 clearly different pairs of molecules' rates rightly, but its differences are about as far off as the measured ones are large. Against 19 etch rates of Si, Ge and their compounds, each taken as one site's barrier, it's 27 kJ/mol (30%) off, and orders only 16 of 21 clear pairs rightly, so it doesn't predict selectivities. Its 22 activation energies are 30 kJ/mol (51%) too low on average. No molecule tested an oxidation, fluoride's attack on Si, or any bond of Si or Ge but Si–O, and nothing tested HfO₂, ZrO₂, a low-k film or any III–V compound but AlN. For Si–Si and Si–H bonds, ωB97M-V's barriers are 4 kJ/mol (5%) off on average against five etch rates of silicon, in baths with no oxidant. In our oxidations by peroxides, ωB97M-V is on average 14 kJ/mol (about 12% of the barrier) above CCSD(T) at 100 highest saddles whose O–O is over 1.7 Å, by up to 49, but on average level with it at 292 shorter ones. So a barrier with a long O–O is probably too high, and its choice between two mechanisms with unlike O–O lengths is unreliable. The products' complex is the lowest oxidised form that was found, which may lie further steps beyond the last saddle. In our own tests, three new searches in place of the one, with an earlier and less thorough way of following them up, moved 102 barriers by 4 kJ/mol (6%) on average, 13 of them by over 10, and by at most 26. Converging and vibrating the structures again in a triple-zeta basis on every atom moved 21 smaller cases' barriers by 1.2 kJ/mol (1.4%) on average, and by at most 4. The forces leave out the grid's response. Adding it, on a finer grid, moved 34 structures' free energies by 0.3 kJ/mol on average (0.4% of a typical barrier), and by at most 3.", "separate_reactants": {"about": "The zero of every level is the cluster alone at 1 mol/L, and the etchant together with its waters at 1 mol/L, each in the continuum.", "cluster": {"centre": "Si2", "centre's_charge": 1.69, "centre's_neighbours": [{"atoms": "Si2–Si5", "group": "Si(F)(F)(F), which leaves", "length_ang": 2.329, "bond_order": 0.83, "charge": 1.69}, {"atoms": "Si2–F1", "group": "F", "length_ang": 1.587, "bond_order": 0.66, "charge": -0.56, "hydrogen_bonds_accepted": 0, "angle_from_the_leaving_atom": 111}, {"atoms": "Si2–F3", "group": "F", "length_ang": 1.587, "bond_order": 0.66, "charge": -0.56, "hydrogen_bonds_accepted": 0, "angle_from_the_leaving_atom": 111}, {"atoms": "Si2–F4", "group": "F", "length_ang": 1.587, "bond_order": 0.66, "charge": -0.56, "hydrogen_bonds_accepted": 0, "angle_from_the_leaving_atom": 111}], "highest_filled_eV": -12.473, "lowest_empty_eV": 0.838, "imaginary_modes_counted_as_real_per_cm": ["28i"]}, "etchant_with_its_waters": {"molecules": "C₂H₄O₃ + 3 H₂O", "highest_filled_eV": -11.032}}, "mechanism": "oxidation in several steps", "lowest_path_found": [{"point": "the reactants' complex", "molecules": "Si₂F₆ + C₂H₄O₃ + 3 H₂O", "free_energy_at_25_C_kJ_per_mol": {"ωB97M-V": -2.8, "PBE0-D3(BJ)": 9.6, "r²SCAN-D4": -2.6, "LC-ωPBE-D3(BJ)": 5.7, "ωB97M-V in C-PCM": 4.9}, "energy_without_thermal_terms_by_ωB97M-V_kJ_per_mol": -58.4, "centre": "Si2", "centre's_charge": 1.62, "centre's_neighbours": [{"atoms": "Si2–Si5", "group": "Si(F)(F)(F), which leaves", "length_ang": 2.298, "bond_order": 0.84, "charge": 1.63}, {"atoms": "Si2–F1", "group": "F", "length_ang": 1.607, "bond_order": 0.62, "charge": -0.58, "hydrogen_bonds_accepted": 0, "angle_from_the_leaving_atom": 109}, {"atoms": "Si2–F3", "group": "F", "length_ang": 1.601, "bond_order": 0.63, "charge": -0.57, "hydrogen_bonds_accepted": 0, "angle_from_the_leaving_atom": 113}, {"atoms": "Si2–F4", "group": "F", "length_ang": 1.595, "bond_order": 0.64, "charge": -0.57, "hydrogen_bonds_accepted": 0, "angle_from_the_leaving_atom": 120}]}, {"point": "saddle 1", "what": "Between the two ends of its descents, Si5–O16 forms.", "unstable_mode_per_cm": "124i", "that_mode_mostly_changes": ["Si5–O16"], "free_energy_at_25_C_kJ_per_mol": {"ωB97M-V": -1.2, "PBE0-D3(BJ)": 10.5, "r²SCAN-D4": -0.9, "LC-ωPBE-D3(BJ)": 6.4, "ωB97M-V in C-PCM": 8.6}, "energy_without_thermal_terms_by_ωB97M-V_kJ_per_mol": -60.9, "centre": "Si2", "centre's_charge": 1.62, "centre's_neighbours": [{"atoms": "Si2–Si5", "group": "Si(F)(F)(F)(O), which leaves", "length_ang": 2.302, "bond_order": 0.83, "charge": 1.62}, {"atoms": "Si2–F1", "group": "F", "length_ang": 1.599, "bond_order": 0.64, "charge": -0.57, "hydrogen_bonds_accepted": 0, "angle_from_the_leaving_atom": 115}, {"atoms": "Si2–F3", "group": "F", "length_ang": 1.605, "bond_order": 0.63, "charge": -0.58, "hydrogen_bonds_accepted": 0, "angle_from_the_leaving_atom": 109}, {"atoms": "Si2–F4", "group": "F", "length_ang": 1.596, "bond_order": 0.64, "charge": -0.57, "hydrogen_bonds_accepted": 0, "angle_from_the_leaving_atom": 117}], "other_changing_bonds": [{"atoms": "Si5–O16", "length_ang": 2.263, "bond_order": 0.21}]}, {"point": "intermediate 1", "what": "an intermediate with the bond whole", "molecules": "Si₂H₂OF₆ + C₂H₄O₃ + 2 H₂O", "free_energy_at_25_C_kJ_per_mol": {"ωB97M-V": -17.5, "PBE0-D3(BJ)": -11.8, "r²SCAN-D4": -19.9, "LC-ωPBE-D3(BJ)": -17.9, "ωB97M-V in C-PCM": 1.7}, "energy_without_thermal_terms_by_ωB97M-V_kJ_per_mol": -77.6, "centre": "Si2", "centre's_charge": 1.57, "centre's_neighbours": [{"atoms": "Si2–Si5", "group": "Si(F)(F)(F)(O), which leaves", "length_ang": 2.337, "bond_order": 0.81, "charge": 1.63}, {"atoms": "Si2–F1", "group": "F", "length_ang": 1.605, "bond_order": 0.64, "charge": -0.58, "hydrogen_bonds_accepted": 0, "angle_from_the_leaving_atom": 114}, {"atoms": "Si2–F3", "group": "F", "length_ang": 1.61, "bond_order": 0.63, "charge": -0.58, "hydrogen_bonds_accepted": 0, "angle_from_the_leaving_atom": 111}, {"atoms": "Si2–F4", "group": "F", "length_ang": 1.604, "bond_order": 0.64, "charge": -0.58, "hydrogen_bonds_accepted": 0, "angle_from_the_leaving_atom": 117}]}, {"point": "saddle 2", "what": "Between the two ends of its descents, Si5–O9 forms.", "unstable_mode_per_cm": "47i", "that_mode_mostly_changes": ["Si5–O9"], "free_energy_at_25_C_kJ_per_mol": {"ωB97M-V": 0.2, "PBE0-D3(BJ)": 11.0, "r²SCAN-D4": -0.6, "LC-ωPBE-D3(BJ)": 5.4, "ωB97M-V in C-PCM": 10.0}, "energy_without_thermal_terms_by_ωB97M-V_kJ_per_mol": -60.5, "centre": "Si2", "centre's_charge": 1.58, "centre's_neighbours": [{"atoms": "Si2–Si5", "group": "Si(F)(F)(F)(O), which leaves", "length_ang": 2.334, "bond_order": 0.81, "charge": 1.61}, {"atoms": "Si2–F1", "group": "F", "length_ang": 1.605, "bond_order": 0.63, "charge": -0.58, "hydrogen_bonds_accepted": 0, "angle_from_the_leaving_atom": 116}, {"atoms": "Si2–F3", "group": "F", "length_ang": 1.604, "bond_order": 0.64, "charge": -0.58, "hydrogen_bonds_accepted": 0, "angle_from_the_leaving_atom": 116}, {"atoms": "Si2–F4", "group": "F", "length_ang": 1.609, "bond_order": 0.63, "charge": -0.58, "hydrogen_bonds_accepted": 0, "angle_from_the_leaving_atom": 111}], "other_changing_bonds": [{"atoms": "Si5–O9", "length_ang": 2.678, "bond_order": 0.08}], "other_imaginary_modes_counted_as_real_per_cm": ["41i"]}, {"point": "intermediate 2", "what": "an intermediate with the bond whole", "molecules": "Si₂C₂H₆O₄F₆ + 2 H₂O", "free_energy_at_25_C_kJ_per_mol": {"ωB97M-V": -10.9, "PBE0-D3(BJ)": 0.1, "r²SCAN-D4": -11.2, "LC-ωPBE-D3(BJ)": -5.7, "ωB97M-V in C-PCM": 0.7}, "energy_without_thermal_terms_by_ωB97M-V_kJ_per_mol": -77.8, "centre": "Si2", "centre's_charge": 1.56, "centre's_neighbours": [{"atoms": "Si2–Si5", "group": "Si(F)(F)(F)(O)(O), which leaves", "length_ang": 2.345, "bond_order": 0.79, "charge": 1.6}, {"atoms": "Si2–F1", "group": "F", "length_ang": 1.614, "bond_order": 0.63, "charge": -0.59, "hydrogen_bonds_accepted": 0, "angle_from_the_leaving_atom": 115}, {"atoms": "Si2–F3", "group": "F", "length_ang": 1.614, "bond_order": 0.63, "charge": -0.59, "hydrogen_bonds_accepted": 0, "angle_from_the_leaving_atom": 115}, {"atoms": "Si2–F4", "group": "F", "length_ang": 1.617, "bond_order": 0.62, "charge": -0.59, "hydrogen_bonds_accepted": 0, "angle_from_the_leaving_atom": 116}]}, {"point": "saddle 3", "what": "Between the two ends of its descents, H24 moves from O9 to O15.", "unstable_mode_per_cm": "123i", "that_mode_mostly_changes": ["O15–H24", "O9–H24", "Si5–O9"], "free_energy_at_25_C_kJ_per_mol": {"ωB97M-V": -9.8, "PBE0-D3(BJ)": 0.5, "r²SCAN-D4": -12.9, "LC-ωPBE-D3(BJ)": -6.1, "ωB97M-V in C-PCM": 4.9}, "energy_without_thermal_terms_by_ωB97M-V_kJ_per_mol": -76.9, "note": "By ωB97M-V, with the thermal terms, it lies under a neighbouring minimum, and so is no barrier from that side.", "centre": "Si2", "centre's_charge": 1.54, "centre's_neighbours": [{"atoms": "Si2–Si5", "group": "Si(F)(F)(F)(O)(O), which leaves", "length_ang": 2.352, "bond_order": 0.79, "charge": 1.59}, {"atoms": "Si2–F1", "group": "F", "length_ang": 1.618, "bond_order": 0.62, "charge": -0.59, "hydrogen_bonds_accepted": 0, "angle_from_the_leaving_atom": 115}, {"atoms": "Si2–F3", "group": "F", "length_ang": 1.618, "bond_order": 0.62, "charge": -0.59, "hydrogen_bonds_accepted": 0, "angle_from_the_leaving_atom": 115}, {"atoms": "Si2–F4", "group": "F", "length_ang": 1.619, "bond_order": 0.62, "charge": -0.59, "hydrogen_bonds_accepted": 0, "angle_from_the_leaving_atom": 117}], "other_changing_bonds": [{"atoms": "Si5–O9", "length_ang": 2.108, "bond_order": 0.27}, {"atoms": "O9–H24", "length_ang": 1.126, "bond_order": 0.51}, {"atoms": "O15–H24", "length_ang": 1.311, "bond_order": 0.32}]}, {"point": "intermediate 3", "what": "an intermediate with the bond whole", "molecules": "Si₂C₂H₅O₄F₆⁻ + H₃O⁺ + H₂O", "free_energy_at_25_C_kJ_per_mol": {"ωB97M-V": -7.0, "PBE0-D3(BJ)": 4.6, "r²SCAN-D4": -8.4, "LC-ωPBE-D3(BJ)": -2.7, "ωB97M-V in C-PCM": 16.2}, "energy_without_thermal_terms_by_ωB97M-V_kJ_per_mol": -80.8, "centre": "Si2", "centre's_charge": 1.52, "centre's_neighbours": [{"atoms": "Si2–Si5", "group": "Si(F)(F)(F)(O)(O), which leaves", "length_ang": 2.363, "bond_order": 0.77, "charge": 1.59}, {"atoms": "Si2–F1", "group": "F", "length_ang": 1.624, "bond_order": 0.62, "charge": -0.6, "hydrogen_bonds_accepted": 0, "angle_from_the_leaving_atom": 115}, {"atoms": "Si2–F3", "group": "F", "length_ang": 1.624, "bond_order": 0.62, "charge": -0.6, "hydrogen_bonds_accepted": 0, "angle_from_the_leaving_atom": 115}, {"atoms": "Si2–F4", "group": "F", "length_ang": 1.623, "bond_order": 0.62, "charge": -0.59, "hydrogen_bonds_accepted": 0, "angle_from_the_leaving_atom": 118}]}, {"point": "held point 1", "what": "No clearly lower saddle was found for this part, in which Si5–O14 breaks, while H24 moves from O15 to O16. So B3LYP-D4 held that bond at a series of lengths, and relaxed each structure from its neighbour, starting from an arrangement that the learned potential had searched for. This is that scan's highest point.", "scan's_lengths_ang": [1.97, 2.12, 2.27, 2.44, 2.6], "scan's_B3LYP-D4_energies_above_a_minimum_with_the_bond_whole_kJ_per_mol": [3.6, 3.8, 5.7, 7.2, 5.4], "free_energy_at_25_C_kJ_per_mol": {"ωB97M-V": -4.5, "PBE0-D3(BJ)": 4.7, "r²SCAN-D4": -13.2, "LC-ωPBE-D3(BJ)": 3.6, "ωB97M-V in C-PCM": 17.0}, "energy_without_thermal_terms_by_ωB97M-V_kJ_per_mol": -71.0, "centre": "Si2", "centre's_charge": 1.54, "centre's_neighbours": [{"atoms": "Si2–Si5", "group": "Si(F)(F)(F)(O)(O), which leaves", "length_ang": 2.364, "bond_order": 0.76, "charge": 1.61}, {"atoms": "Si2–F1", "group": "F", "length_ang": 1.615, "bond_order": 0.62, "charge": -0.59, "hydrogen_bonds_accepted": 0, "angle_from_the_leaving_atom": 121}, {"atoms": "Si2–F3", "group": "F", "length_ang": 1.617, "bond_order": 0.63, "charge": -0.59, "hydrogen_bonds_accepted": 0, "angle_from_the_leaving_atom": 110}, {"atoms": "Si2–F4", "group": "F", "length_ang": 1.613, "bond_order": 0.63, "charge": -0.59, "hydrogen_bonds_accepted": 0, "angle_from_the_leaving_atom": 115}], "other_changing_bonds": [{"atoms": "Si5–O14", "length_ang": 2.437, "bond_order": 0.15}], "other_imaginary_modes_counted_as_real_per_cm": ["16i"]}, {"point": "intermediate 4", "what": "an intermediate with the bond whole", "molecules": "Si₂C₂H₃O₃F₆⁻ + H₃O⁺ + 2 H₂O", "free_energy_at_25_C_kJ_per_mol": {"ωB97M-V": -17.3, "PBE0-D3(BJ)": -12.0, "r²SCAN-D4": -26.9, "LC-ωPBE-D3(BJ)": -11.7, "ωB97M-V in C-PCM": -1.6}, "energy_without_thermal_terms_by_ωB97M-V_kJ_per_mol": -80.4, "centre": "Si2", "centre's_charge": 1.56, "centre's_neighbours": [{"atoms": "Si2–Si5", "group": "Si(F)(F)(F)(O), which leaves", "length_ang": 2.348, "bond_order": 0.78, "charge": 1.62}, {"atoms": "Si2–F1", "group": "F", "length_ang": 1.617, "bond_order": 0.62, "charge": -0.59, "hydrogen_bonds_accepted": 0, "angle_from_the_leaving_atom": 109}, {"atoms": "Si2–F3", "group": "F", "length_ang": 1.605, "bond_order": 0.63, "charge": -0.58, "hydrogen_bonds_accepted": 0, "angle_from_the_leaving_atom": 121}, {"atoms": "Si2–F4", "group": "F", "length_ang": 1.608, "bond_order": 0.63, "charge": -0.58, "hydrogen_bonds_accepted": 0, "angle_from_the_leaving_atom": 115}], "imaginary_modes_counted_as_real_per_cm": ["20i"]}, {"point": "saddle 4", "what": "Between the two ends of its descents, Si2–O9 forms, Si2–O10 forms, Si2–Si5 breaks and O9–O10 breaks.", "unstable_mode_per_cm": "344i", "that_mode_mostly_changes": ["O9–O10", "Si2–O9"], "free_energy_at_25_C_kJ_per_mol": {"ωB97M-V": -0.4, "PBE0-D3(BJ)": -10.0, "r²SCAN-D4": -42.8, "LC-ωPBE-D3(BJ)": 18.9, "ωB97M-V in C-PCM": 16.7}, "energy_without_thermal_terms_by_ωB97M-V_kJ_per_mol": -58.8, "centre": "Si2", "centre's_charge": 1.54, "centre's_neighbours": [{"atoms": "Si2–Si5", "group": "Si(F)(F)(F)(O), which leaves", "length_ang": 2.451, "bond_order": 0.58, "charge": 1.76}, {"atoms": "Si2–F1", "group": "F", "length_ang": 1.624, "bond_order": 0.6, "charge": -0.58, "hydrogen_bonds_accepted": 1, "angle_from_the_leaving_atom": 116}, {"atoms": "Si2–F3", "group": "F", "length_ang": 1.618, "bond_order": 0.62, "charge": -0.59, "hydrogen_bonds_accepted": 0, "angle_from_the_leaving_atom": 113}, {"atoms": "Si2–F4", "group": "F", "length_ang": 1.612, "bond_order": 0.63, "charge": -0.59, "hydrogen_bonds_accepted": 0, "angle_from_the_leaving_atom": 118}, {"atoms": "Si2–O9", "group": "O(O)(Si)", "length_ang": 2.424, "bond_order": 0.21, "charge": -0.56, "hydrogen_bonds_accepted": 0, "angle_from_the_leaving_atom": 41}], "other_changing_bonds": [{"atoms": "O9–O10", "length_ang": 1.598, "bond_order": 0.73}]}, {"point": "the products' complex", "molecules": "Si₂H₄O₃F₆ + C₂H₄O₂ + H₂O", "free_energy_at_25_C_kJ_per_mol": {"ωB97M-V": -598.7, "PBE0-D3(BJ)": -567.1, "r²SCAN-D4": -587.7, "LC-ωPBE-D3(BJ)": -590.4, "ωB97M-V in C-PCM": -584.9}, "energy_without_thermal_terms_by_ωB97M-V_kJ_per_mol": -673.3, "centre": "Si2", "centre's_charge": 2.12, "centre's_neighbours": [{"atoms": "Si2–Si5", "group": "Si(F)(F)(F)(O)(O)(O), which leaves", "length_ang": 3.128, "bond_order": 0, "charge": 1.98}, {"atoms": "Si2–F1", "group": "F", "length_ang": 1.591, "bond_order": 0.65, "charge": -0.57, "hydrogen_bonds_accepted": 0}, {"atoms": "Si2–F3", "group": "F", "length_ang": 1.591, "bond_order": 0.65, "charge": -0.57, "hydrogen_bonds_accepted": 0}, {"atoms": "Si2–F4", "group": "F", "length_ang": 1.59, "bond_order": 0.65, "charge": -0.57, "hydrogen_bonds_accepted": 0}, {"atoms": "Si2–O9", "group": "O(Si)", "length_ang": 1.565, "bond_order": 0.85, "charge": -1.04, "hydrogen_bonds_accepted": 0}]}], "barrier": {"at_25_C_kJ_per_mol": {"ωB97M-V": 17.7, "PBE0-D3(BJ)": 25.0, "r²SCAN-D4": 20.4, "LC-ωPBE-D3(BJ)": 36.9, "ωB97M-V in C-PCM": 18.3}, "range_over_the_methods_kJ_per_mol": 19.2, "that_range_as_percent_of_ωB97M-V's_barrier": 109, "by_ωB97M-V_it_runs": "from intermediate 6, a side well that is reached more easily than that top, to saddle 2", "its_parts_by_ωB97M-V_kJ_per_mol": {"energy_in_a_vacuum": 10.0, "the_continuum": 13.4, "zero_point_energy": -4.4, "thermal_enthalpy": 1.5, "minus_T_times_entropy": -2.9}, "the_same_rise_by_the_structures'_B3LYP-D4_kJ_per_mol": 18.9}, "rates": [{"celsius": 25, "barrier_by_ωB97M-V_kJ_per_mol": 17.7, "log10_of_the_rate_per_second_with_1_mol_per_L_of_etchant": {"ωB97M-V": 9.7, "PBE0-D3(BJ)": 8.4, "r²SCAN-D4": 9.2, "LC-ωPBE-D3(BJ)": 6.3, "ωB97M-V in C-PCM": 9.6}, "log10_of_the_dilute_rate_constant_from_the_separate_reactants_by_ωB97M-V_L_per_mol_s": "so high that the reactants' meeting would limit it"}, {"celsius": 80, "barrier_by_ωB97M-V_kJ_per_mol": 18.1, "log10_of_the_rate_per_second_with_1_mol_per_L_of_etchant": {"ωB97M-V": 10.2, "PBE0-D3(BJ)": 9.2, "r²SCAN-D4": 9.9, "LC-ωPBE-D3(BJ)": 7.3, "ωB97M-V in C-PCM": 8.6}}], "another_path": {"mechanism": "oxidation in several steps", "points": ["the reactants' complex", {"point": "saddle 5", "what": "Between the two ends of its descents, Si2–O9 forms and H22 moves from O9 to O16.", "unstable_mode_per_cm": "76i", "that_mode_mostly_changes": ["Si2–O9", "O16–H22"], "free_energy_at_25_C_kJ_per_mol": {"ωB97M-V": 7.1, "PBE0-D3(BJ)": 17.8, "r²SCAN-D4": 6.1, "LC-ωPBE-D3(BJ)": 13.1, "ωB97M-V in C-PCM": 16.3}, "energy_without_thermal_terms_by_ωB97M-V_kJ_per_mol": -51.4, "centre": "Si2", "centre's_charge": 1.6, "centre's_neighbours": [{"atoms": "Si2–Si5", "group": "Si(F)(F)(F), which leaves", "length_ang": 2.314, "bond_order": 0.83, "charge": 1.59}, {"atoms": "Si2–F1", "group": "F", "length_ang": 1.638, "bond_order": 0.57, "charge": -0.6, "hydrogen_bonds_accepted": 0, "angle_from_the_leaving_atom": 97}, {"atoms": "Si2–F3", "group": "F", "length_ang": 1.609, "bond_order": 0.62, "charge": -0.58, "hydrogen_bonds_accepted": 0, "angle_from_the_leaving_atom": 130}, {"atoms": "Si2–F4", "group": "F", "length_ang": 1.611, "bond_order": 0.61, "charge": -0.58, "hydrogen_bonds_accepted": 0, "angle_from_the_leaving_atom": 115}, {"atoms": "Si2–O9", "group": "OH(O)", "length_ang": 2.168, "bond_order": 0.24, "charge": -0.39, "hydrogen_bonds_accepted": 0, "angle_from_the_leaving_atom": 86}], "other_changing_bonds": [{"atoms": "O9–H22", "length_ang": 1.085, "bond_order": 0.55}, {"atoms": "O16–H22", "length_ang": 1.378, "bond_order": 0.28}]}, {"point": "intermediate 5", "what": "an adduct", "molecules": "Si₂C₂H₃O₃F₆⁻ + H₃O⁺ + 2 H₂O", "free_energy_at_25_C_kJ_per_mol": {"ωB97M-V": -21.1, "PBE0-D3(BJ)": -17.6, "r²SCAN-D4": -29.1, "LC-ωPBE-D3(BJ)": -16.4, "ωB97M-V in C-PCM": -7.9}, "energy_without_thermal_terms_by_ωB97M-V_kJ_per_mol": -75.6, "centre": "Si2", "centre's_charge": 1.64, "centre's_neighbours": [{"atoms": "Si2–Si5", "group": "Si(F)(F)(F), which leaves", "length_ang": 2.36, "bond_order": 0.77, "charge": 1.56}, {"atoms": "Si2–F1", "group": "F", "length_ang": 1.638, "bond_order": 0.58, "charge": -0.59, "hydrogen_bonds_accepted": 1, "angle_from_the_leaving_atom": 127}, {"atoms": "Si2–F3", "group": "F", "length_ang": 1.682, "bond_order": 0.5, "charge": -0.63, "hydrogen_bonds_accepted": 0, "angle_from_the_leaving_atom": 86}, {"atoms": "Si2–F4", "group": "F", "length_ang": 1.626, "bond_order": 0.61, "charge": -0.59, "hydrogen_bonds_accepted": 0, "angle_from_the_leaving_atom": 124}, {"atoms": "Si2–O9", "group": "O(O)", "length_ang": 1.755, "bond_order": 0.55, "charge": -0.54, "hydrogen_bonds_accepted": 0, "angle_from_the_leaving_atom": 82}]}, {"point": "saddle 6", "what": "Between the two ends of its descents, Si2–O13 forms, Si5–O9 forms, Si2–Si5 breaks and O9–O10 breaks.", "unstable_mode_per_cm": "386i", "that_mode_mostly_changes": ["O9–O10", "Si5–O9"], "free_energy_at_25_C_kJ_per_mol": {"ωB97M-V": 6.3, "PBE0-D3(BJ)": -3.5, "r²SCAN-D4": -39.9, "LC-ωPBE-D3(BJ)": 26.1, "ωB97M-V in C-PCM": 23.4}, "energy_without_thermal_terms_by_ωB97M-V_kJ_per_mol": -50.3, "centre": "Si2", "centre's_charge": 1.77, "centre's_neighbours": [{"atoms": "Si2–Si5", "group": "Si(F)(F)(F), which leaves", "length_ang": 2.457, "bond_order": 0.57, "charge": 1.55}, {"atoms": "Si2–F1", "group": "F", "length_ang": 1.628, "bond_order": 0.58, "charge": -0.59, "hydrogen_bonds_accepted": 0, "angle_from_the_leaving_atom": 90}, {"atoms": "Si2–F3", "group": "F", "length_ang": 1.623, "bond_order": 0.58, "charge": -0.59, "hydrogen_bonds_accepted": 0, "angle_from_the_leaving_atom": 93}, {"atoms": "Si2–F4", "group": "F", "length_ang": 1.632, "bond_order": 0.59, "charge": -0.6, "hydrogen_bonds_accepted": 0, "angle_from_the_leaving_atom": 168}, {"atoms": "Si2–O9", "group": "O(O)", "length_ang": 1.683, "bond_order": 0.68, "charge": -0.57, "hydrogen_bonds_accepted": 1, "angle_from_the_leaving_atom": 70}], "other_changing_bonds": [{"atoms": "Si5–O9", "length_ang": 2.455, "bond_order": 0.2}, {"atoms": "O9–O10", "length_ang": 1.622, "bond_order": 0.71}]}, "the products' complex"], "barrier_at_25_C_kJ_per_mol": {"ωB97M-V": 27.4, "PBE0-D3(BJ)": 29.6, "r²SCAN-D4": 26.0, "LC-ωPBE-D3(BJ)": 44.1, "ωB97M-V in C-PCM": 31.4}}, "other_minima": [{"point": "intermediate 6", "what": "an intermediate with the bond whole", "molecules": "Si₂HOF₆⁻ + C₂H₄O₃ + H₃O⁺ + H₂O", "free_energy_at_25_C_kJ_per_mol": {"ωB97M-V": -17.5, "PBE0-D3(BJ)": -14.0, "r²SCAN-D4": -21.0, "LC-ωPBE-D3(BJ)": -17.7, "ωB97M-V in C-PCM": 5.1}, "energy_without_thermal_terms_by_ωB97M-V_kJ_per_mol": -83.9, "centre": "Si2", "centre's_charge": 1.55, "centre's_neighbours": [{"atoms": "Si2–Si5", "group": "Si(F)(F)(F)(O), which leaves", "length_ang": 2.34, "bond_order": 0.8, "charge": 1.63}, {"atoms": "Si2–F1", "group": "F", "length_ang": 1.611, "bond_order": 0.63, "charge": -0.58, "hydrogen_bonds_accepted": 0, "angle_from_the_leaving_atom": 114}, {"atoms": "Si2–F3", "group": "F", "length_ang": 1.61, "bond_order": 0.64, "charge": -0.58, "hydrogen_bonds_accepted": 0, "angle_from_the_leaving_atom": 112}, {"atoms": "Si2–F4", "group": "F", "length_ang": 1.607, "bond_order": 0.63, "charge": -0.58, "hydrogen_bonds_accepted": 0, "angle_from_the_leaving_atom": 117}]}, {"point": "intermediate 7", "what": "an adduct", "molecules": "Si₂HOF₆⁻ + C₂H₄O₃ + H₃O⁺ + H₂O", "free_energy_at_25_C_kJ_per_mol": {"ωB97M-V": -14.5, "PBE0-D3(BJ)": -12.2, "r²SCAN-D4": -17.4, "LC-ωPBE-D3(BJ)": -16.3, "ωB97M-V in C-PCM": 11.0}, "energy_without_thermal_terms_by_ωB97M-V_kJ_per_mol": -81.3, "centre": "Si2", "centre's_charge": 1.63, "centre's_neighbours": [{"atoms": "Si2–Si5", "group": "Si(F)(F)(F), which leaves", "length_ang": 2.338, "bond_order": 0.8, "charge": 1.56}, {"atoms": "Si2–F1", "group": "F", "length_ang": 1.694, "bond_order": 0.49, "charge": -0.64, "hydrogen_bonds_accepted": 0, "angle_from_the_leaving_atom": 87}, {"atoms": "Si2–F3", "group": "F", "length_ang": 1.628, "bond_order": 0.6, "charge": -0.59, "hydrogen_bonds_accepted": 0, "angle_from_the_leaving_atom": 120}, {"atoms": "Si2–F4", "group": "F", "length_ang": 1.734, "bond_order": 0.45, "charge": -0.61, "hydrogen_bonds_accepted": 1, "angle_from_the_leaving_atom": 90}, {"atoms": "Si2–O16", "group": "OH", "length_ang": 1.674, "bond_order": 0.67, "charge": -0.84, "hydrogen_bonds_accepted": 1, "angle_from_the_leaving_atom": 123}]}], "ways_into_side_wells": [{"from": "intermediate 1", "to": "intermediate 6", "point": "saddle 7", "what": "Between the two ends of its descents, H24 moves from O15 to O16.", "unstable_mode_per_cm": "370i", "that_mode_mostly_changes": ["O16–H24", "O15–H24"], "free_energy_at_25_C_kJ_per_mol": {"ωB97M-V": -17.1, "PBE0-D3(BJ)": -15.7, "r²SCAN-D4": -22.8, "LC-ωPBE-D3(BJ)": -19.3, "ωB97M-V in C-PCM": -0.9}, "energy_without_thermal_terms_by_ωB97M-V_kJ_per_mol": -72.9, "centre": "Si2", "centre's_charge": 1.57, "centre's_neighbours": [{"atoms": "Si2–Si5", "group": "Si(F)(F)(F)(O), which leaves", "length_ang": 2.339, "bond_order": 0.81, "charge": 1.63}, {"atoms": "Si2–F1", "group": "F", "length_ang": 1.607, "bond_order": 0.64, "charge": -0.58, "hydrogen_bonds_accepted": 0, "angle_from_the_leaving_atom": 113}, {"atoms": "Si2–F3", "group": "F", "length_ang": 1.608, "bond_order": 0.64, "charge": -0.58, "hydrogen_bonds_accepted": 0, "angle_from_the_leaving_atom": 113}, {"atoms": "Si2–F4", "group": "F", "length_ang": 1.605, "bond_order": 0.64, "charge": -0.58, "hydrogen_bonds_accepted": 0, "angle_from_the_leaving_atom": 117}], "other_changing_bonds": [{"atoms": "O15–H24", "length_ang": 1.168, "bond_order": 0.45}, {"atoms": "O16–H24", "length_ang": 1.245, "bond_order": 0.38}]}, {"from": "intermediate 5", "to": "an adduct", "point": "saddle 8", "what": "Between the two ends of its descents, Si2–O14 forms.", "unstable_mode_per_cm": "58i", "that_mode_mostly_changes": ["Si2–O14"], "free_energy_at_25_C_kJ_per_mol": {"ωB97M-V": 0.1, "PBE0-D3(BJ)": 9.0, "r²SCAN-D4": -7.1, "LC-ωPBE-D3(BJ)": 7.8, "ωB97M-V in C-PCM": 21.1}, "energy_without_thermal_terms_by_ωB97M-V_kJ_per_mol": -62.6, "centre": "Si2", "centre's_charge": 1.62, "centre's_neighbours": [{"atoms": "Si2–Si5", "group": "Si(F)(F)(F), which leaves", "length_ang": 2.342, "bond_order": 0.78, "charge": 1.55}, {"atoms": "Si2–F1", "group": "F", "length_ang": 1.633, "bond_order": 0.59, "charge": -0.6, "hydrogen_bonds_accepted": 0, "angle_from_the_leaving_atom": 143}, {"atoms": "Si2–F3", "group": "F", "length_ang": 1.677, "bond_order": 0.52, "charge": -0.62, "hydrogen_bonds_accepted": 0, "angle_from_the_leaving_atom": 87}, {"atoms": "Si2–F4", "group": "F", "length_ang": 1.631, "bond_order": 0.58, "charge": -0.6, "hydrogen_bonds_accepted": 0, "angle_from_the_leaving_atom": 112}, {"atoms": "Si2–O9", "group": "O(O)", "length_ang": 1.806, "bond_order": 0.49, "charge": -0.51, "hydrogen_bonds_accepted": 1, "angle_from_the_leaving_atom": 83}, {"atoms": "Si2–O14", "group": "OH₂", "length_ang": 2.719, "bond_order": 0.08, "charge": -0.76, "hydrogen_bonds_accepted": 0, "angle_from_the_leaving_atom": 63}], "other_imaginary_modes_counted_as_real_per_cm": ["6i"]}, {"from": "an adduct", "to": "an adduct", "point": "saddle 9", "what": "Between the two ends of its descents, H17 moves from O15 to O9.", "unstable_mode_per_cm": "253i", "that_mode_mostly_changes": ["O15–H17", "O9–H17"], "free_energy_at_25_C_kJ_per_mol": {"ωB97M-V": 1.3, "PBE0-D3(BJ)": 12.3, "r²SCAN-D4": -0.8, "LC-ωPBE-D3(BJ)": 3.0, "ωB97M-V in C-PCM": 21.0}, "energy_without_thermal_terms_by_ωB97M-V_kJ_per_mol": -61.4, "centre": "Si2", "centre's_charge": 1.59, "centre's_neighbours": [{"atoms": "Si2–Si5", "group": "Si(F)(F)(F), which leaves", "length_ang": 2.366, "bond_order": 0.78, "charge": 1.52}, {"atoms": "Si2–F1", "group": "F", "length_ang": 1.68, "bond_order": 0.51, "charge": -0.63, "hydrogen_bonds_accepted": 0, "angle_from_the_leaving_atom": 93}, {"atoms": "Si2–F3", "group": "F", "length_ang": 1.666, "bond_order": 0.53, "charge": -0.63, "hydrogen_bonds_accepted": 0, "angle_from_the_leaving_atom": 95}, {"atoms": "Si2–F4", "group": "F", "length_ang": 1.68, "bond_order": 0.51, "charge": -0.63, "hydrogen_bonds_accepted": 0, "angle_from_the_leaving_atom": 93}, {"atoms": "Si2–O9", "group": "OH(O)", "length_ang": 1.986, "bond_order": 0.34, "charge": -0.39, "hydrogen_bonds_accepted": 0, "angle_from_the_leaving_atom": 91}, {"atoms": "Si2–O16", "group": "OH₂", "length_ang": 1.852, "bond_order": 0.42, "charge": -0.67, "hydrogen_bonds_accepted": 0, "angle_from_the_leaving_atom": 172}], "other_changing_bonds": [{"atoms": "O9–H17", "length_ang": 1.163, "bond_order": 0.46}, {"atoms": "O15–H17", "length_ang": 1.257, "bond_order": 0.37}]}, {"from": "an adduct", "to": "intermediate 7", "point": "saddle 10", "what": "Between the two ends of its descents, Si2–O9 breaks and H26 moves from O16 to O14.", "unstable_mode_per_cm": "344i", "that_mode_mostly_changes": ["O16–H26", "O14–H26"], "free_energy_at_25_C_kJ_per_mol": {"ωB97M-V": -13.9, "PBE0-D3(BJ)": -3.4, "r²SCAN-D4": -17.5, "LC-ωPBE-D3(BJ)": -10.6, "ωB97M-V in C-PCM": 0.0}, "energy_without_thermal_terms_by_ωB97M-V_kJ_per_mol": -69.5, "centre": "Si2", "centre's_charge": 1.61, "centre's_neighbours": [{"atoms": "Si2–Si5", "group": "Si(F)(F)(F), which leaves", "length_ang": 2.362, "bond_order": 0.79, "charge": 1.53}, {"atoms": "Si2–F1", "group": "F", "length_ang": 1.641, "bond_order": 0.56, "charge": -0.61, "hydrogen_bonds_accepted": 0, "angle_from_the_leaving_atom": 100}, {"atoms": "Si2–F3", "group": "F", "length_ang": 1.687, "bond_order": 0.51, "charge": -0.63, "hydrogen_bonds_accepted": 0, "angle_from_the_leaving_atom": 88}, {"atoms": "Si2–F4", "group": "F", "length_ang": 1.671, "bond_order": 0.51, "charge": -0.63, "hydrogen_bonds_accepted": 0, "angle_from_the_leaving_atom": 91}, {"atoms": "Si2–O9", "group": "OH(O)", "length_ang": 2.469, "bond_order": 0.13, "charge": -0.38, "hydrogen_bonds_accepted": 0, "angle_from_the_leaving_atom": 82}, {"atoms": "Si2–O16", "group": "OH", "length_ang": 1.75, "bond_order": 0.56, "charge": -0.76, "hydrogen_bonds_accepted": 1, "angle_from_the_leaving_atom": 160}], "other_changing_bonds": [{"atoms": "O14–H26", "length_ang": 1.188, "bond_order": 0.43}, {"atoms": "O16–H26", "length_ang": 1.225, "bond_order": 0.39}]}], "net_reaction": {"about": "That bond's reaction with the neutral reagent, between separate molecules in the continuum with no explicit water, each at 1 mol/L but for water, which is pure. The path's own products may differ from these, as by taking up water. Against eight measured equilibria, ωB97M-V's net reactions are 28 kJ/mol (109%) too favourable for the four in which HF replaces a borate's OH, and 6 (47%) off on average for the rest.", "smiles": "CC(=O)OO + F[Si](F)(F)[Si](F)(F)F >> CC(=O)O + F[Si](F)(F)O[Si](F)(F)F", "free_energy_at_25_C_kJ_per_mol": {"ωB97M-V": -585.9, "PBE0-D3(BJ)": -562.0, "r²SCAN-D4": -572.4, "LC-ωPBE-D3(BJ)": -574.8, "CCSD(T)": -600.6, "ωB97M-V in C-PCM": -586.6}, "energy_without_thermal_terms_by_ωB97M-V_kJ_per_mol": -593.3}, "other_saddles_or_held_points": {"about": "These are the structures' own B3LYP-D4 energies, with no thermal terms, above the reactants' complex. None is on the paths above.", "list": [{"between": ["an adduct", "an adduct"], "is_a_saddle": true, "energy_kJ_per_mol": 4.2, "changing_bonds_ang": ["Si–O 2.16", "O–H 1.17", "O–H 1.25"]}, {"between": ["intermediate 1", "an adduct"], "is_a_saddle": true, "energy_kJ_per_mol": 4.8, "changing_bonds_ang": ["Si–O 2.16", "O–H 1.16", "O–H 1.26"]}, {"between": ["the reactants' complex", "intermediate 4"], "is_a_saddle": true, "energy_kJ_per_mol": 10.0, "changing_bonds_ang": ["Si–O 2.12", "O–H 1.11", "O–H 1.34"]}, {"between": ["intermediate 3", "intermediate 1"], "is_a_saddle": true, "energy_kJ_per_mol": 12.6, "changing_bonds_ang": ["Si–O 2.75", "O–H 1.02", "O–H 1.57"]}]}, "starts_in_the_search": 8172, "series": ["SiF₃ bound to a substituted Si, in which what changes is the group that leaves", "SiF₃–SiF₃ with each etchant"], "structures_ang": {"the separate cluster": ["F 0.834 2.094 0.349", "Si 0.911 0.518 0.508", "F 0.963 0.189 2.059", "F 2.277 0.031 -0.137", "Si -0.911 -0.517 -0.508", "F -0.817 -2.096 -0.377", "F -0.982 -0.163 -2.053", "F -2.276 -0.056 0.158"], "the reactants' complex": ["F -1.654 -2.579 0.521", "Si -1.183 -1.377 1.478", "F -1.548 -1.945 2.930", "F -2.213 -0.208 1.136", "Si 1.073 -1.031 1.204", "F 1.890 -1.470 2.507", "F 1.603 0.412 0.788", "F 1.654 -2.007 0.070", "O -0.552 -0.185 -1.096", "O 0.507 -0.260 -2.056", "C 0.507 -1.438 -2.722", "C 1.681 -1.502 -3.653", "O -0.324 -2.301 -2.548", "O -0.673 2.367 -0.753", "O -0.876 2.910 1.952", "O -0.179 0.462 2.899", "H -0.614 0.828 -0.976", "H 2.420 -2.192 -3.214", "H 1.347 -1.920 -4.613", "H 2.146 -0.520 -3.801", "H -1.430 2.777 -1.199", "H -0.776 2.591 0.203", "H -1.767 3.195 2.213", "H -0.292 3.638 2.223", "H -0.441 1.383 2.649", "H -0.305 0.372 3.856"], "saddle 1": ["F -2.015 -2.442 0.422", "Si -1.438 -1.319 1.402", "F -1.828 -1.865 2.859", "F -2.357 -0.032 1.185", "Si 0.840 -1.001 1.292", "F 1.671 -1.518 2.564", "F 1.528 0.301 0.667", "F 1.310 -2.110 0.201", "O -0.848 -0.157 -1.125", "O 0.274 -0.318 -2.000", "C 0.257 -1.508 -2.641", "C 1.497 -1.663 -3.469", "O -0.636 -2.318 -2.522", "O -0.810 2.404 -0.816", "O -0.138 2.978 1.811", "O 0.037 0.492 2.792", "H -0.840 0.858 -1.011", "H 2.157 -2.380 -2.955", "H 1.220 -2.086 -4.445", "H 2.030 -0.712 -3.598", "H -1.668 2.813 -1.010", "H -0.607 2.645 0.119", "H -0.787 3.538 2.268", "H 0.695 3.478 1.848", "H 0.455 0.478 3.668", "H 0.001 1.443 2.494"], "intermediate 1": ["F -0.956 -0.301 -2.852", "Si -1.049 -1.688 -2.049", "F -0.807 -2.808 -3.180", "F -2.601 -1.844 -1.672", "Si 0.508 -1.911 -0.321", "F -0.731 -2.120 0.837", "F 1.690 -1.580 -1.478", "F 1.104 -3.390 -0.017", "O -2.423 -0.021 1.244", "O -1.878 0.622 0.088", "C -1.146 1.728 0.390", "C -0.630 2.361 -0.864", "O -0.941 2.097 1.525", "O 2.943 0.971 0.006", "O 1.141 -0.663 0.653", "O 0.389 0.060 2.912", "H 3.752 0.552 -0.332", "H -0.433 3.424 -0.672", "H -1.330 2.233 -1.699", "H 0.317 1.862 -1.124", "H -0.117 -0.615 3.394", "H -1.887 -0.850 1.264", "H 1.905 -0.026 0.345", "H 0.797 -0.409 1.624", "H 2.635 1.546 -0.715", "H -0.254 0.768 2.695"], "saddle 2": ["F 0.535 -0.064 2.230", "Si 1.271 1.197 1.563", "F 0.236 2.412 1.719", "F 2.444 1.553 2.605", "Si 2.138 0.874 -0.579", "F 3.719 1.246 -0.534", "F 1.890 0.206 -2.045", "F 1.593 2.364 -1.080", "O -0.379 -0.014 -0.802", "O -1.430 0.427 0.060", "C -2.007 -0.592 0.738", "C -3.052 -0.067 1.671", "O -1.677 -1.753 0.609", "O 2.569 -0.871 0.056", "O -1.147 0.942 -3.086", "O 0.863 -2.728 0.071", "H -0.687 0.369 -1.695", "H -2.607 -0.019 2.677", "H -3.392 0.936 1.382", "H -3.893 -0.773 1.695", "H 3.385 -1.255 -0.315", "H 1.849 -1.633 0.042", "H -0.932 1.886 -3.160", "H -2.109 0.894 -3.205", "H -0.040 -2.343 0.163", "H 0.859 -3.195 -0.779"], "intermediate 2": ["F -1.410 2.698 2.003", "Si -0.303 3.085 0.895", "F -1.187 3.622 -0.344", "F 0.347 4.440 1.492", "Si 1.219 1.377 0.377", "F 2.681 2.062 0.629", "F 1.003 0.718 1.893", "F 1.091 1.732 -1.251", "O -0.841 0.357 -0.100", "O -1.611 -0.381 0.846", "C -1.028 -1.521 1.283", "C -1.896 -2.200 2.292", "O 0.055 -1.918 0.897", "O 1.821 -0.258 -0.116", "O -0.909 -0.910 -2.269", "O 1.843 -0.876 -2.655", "H 0.038 -0.933 -2.544", "H -2.887 -1.736 2.364", "H -1.385 -2.137 3.266", "H -1.983 -3.261 2.017", "H 1.905 -0.445 -1.107", "H 1.242 -0.988 0.257", "H -1.377 -0.436 -2.974", "H -0.923 -0.167 -1.009", "H 2.197 -0.218 -3.275", "H 2.299 -1.707 -2.867"], "saddle 3": ["F -1.478 2.745 2.028", "Si -0.349 3.092 0.923", "F -1.219 3.682 -0.307", "F 0.350 4.419 1.533", "Si 1.079 1.306 0.374", "F 2.539 2.022 0.654", "F 0.901 0.637 1.893", "F 1.011 1.684 -1.255", "O -0.728 0.342 -0.124", "O -1.512 -0.339 0.853", "C -0.997 -1.522 1.268", "C -1.879 -2.138 2.304", "O 0.043 -1.989 0.846", "O 1.841 -0.298 -0.116", "O -0.847 -0.881 -2.227", "O 1.839 -0.885 -2.694", "H 0.096 -0.925 -2.533", "H -2.858 -1.647 2.358", "H -1.366 -2.041 3.274", "H -1.990 -3.208 2.078", "H 1.938 -0.461 -1.104", "H 1.289 -1.057 0.225", "H -1.330 -0.376 -2.902", "H -0.821 -0.222 -1.094", "H 2.172 -0.222 -3.320", "H 2.276 -1.718 -2.937"], "intermediate 3": ["F -1.510 2.846 2.115", "Si -0.397 3.124 0.967", "F -1.298 3.722 -0.244", "F 0.346 4.455 1.527", "Si 0.946 1.265 0.398", "F 2.414 2.015 0.675", "F 0.864 0.618 1.943", "F 0.949 1.667 -1.237", "O -0.648 0.346 -0.092", "O -1.424 -0.284 0.928", "C -0.982 -1.503 1.291", "C -1.868 -2.101 2.336", "O 0.016 -2.026 0.825", "O 1.855 -0.323 -0.080", "O -0.733 -0.887 -2.285", "O 1.803 -0.912 -2.743", "H 0.252 -0.924 -2.567", "H -2.780 -1.511 2.491", "H -1.295 -2.150 3.275", "H -2.120 -3.128 2.034", "H 1.979 -0.453 -1.056", "H 1.299 -1.095 0.214", "H -1.216 -0.355 -2.944", "H -0.758 -0.381 -1.370", "H 2.117 -0.262 -3.395", "H 2.191 -1.763 -3.008"], "held point 1": ["F 0.532 2.619 -1.900", "Si -0.964 2.013 -1.882", "F -1.882 3.314 -2.167", "F -1.044 1.200 -3.273", "Si -1.788 0.847 0.003", "F -3.141 0.578 -0.951", "F -2.347 2.135 0.857", "F -2.237 -0.335 1.055", "O -0.104 0.842 0.611", "O 0.100 0.425 1.985", "C 0.371 -0.891 2.116", "C 0.584 -1.238 3.557", "O 0.423 -1.668 1.184", "O -0.871 -1.084 -1.167", "O 2.266 0.401 -0.499", "O 1.516 -0.855 -2.467", "H 0.593 -1.068 -2.177", "H -0.263 -1.865 3.879", "H 1.504 -1.835 3.640", "H 0.644 -0.348 4.194", "H -1.553 -1.727 -1.424", "H -0.418 -1.462 -0.377", "H 2.713 1.227 -0.757", "H 2.002 -0.165 -1.403", "H 1.394 0.647 -0.065", "H 1.971 -1.707 -2.572"], "intermediate 4": ["F -0.232 3.141 2.684", "Si 0.371 2.188 1.524", "F 0.751 3.244 0.375", "F 1.774 1.718 2.151", "Si -1.147 0.445 1.112", "F -0.680 -0.137 2.655", "F -0.900 -1.022 0.452", "F -2.707 0.567 1.552", "O -1.327 1.250 -0.436", "O -2.185 0.583 -1.396", "C -1.488 0.045 -2.413", "C -2.404 -0.593 -3.412", "O -0.274 0.079 -2.494", "O 1.588 0.527 -0.524", "O 2.373 -1.643 0.474", "O 1.562 -1.708 2.852", "H 1.332 -2.611 3.126", "H -3.461 -0.460 -3.151", "H -2.199 -0.152 -4.399", "H -2.161 -1.665 -3.461", "H 2.315 1.057 -0.888", "H 0.924 0.429 -1.251", "H 2.043 -1.680 1.472", "H 2.063 -0.742 0.035", "H 0.724 -1.200 2.888", "H 3.346 -1.662 0.473"], "saddle 4": ["F -1.633 1.996 -2.075", "Si -2.558 0.672 -1.913", "F -2.904 0.310 -3.451", "F -3.958 1.255 -1.363", "Si -1.562 -1.213 -0.705", "F -2.795 -2.196 -1.100", "F -0.892 -2.216 0.397", "F -0.370 -1.359 -1.801", "O -1.781 0.115 0.314", "O -1.456 -0.009 1.874", "C -0.174 0.158 2.142", "C 0.111 0.030 3.613", "O 0.688 0.376 1.297", "O 2.503 -1.353 0.015", "O 1.029 1.904 -0.954", "O 2.465 0.164 -2.005", "H 1.875 -0.869 0.594", "H 0.766 -0.845 3.749", "H -0.801 -0.092 4.208", "H 0.662 0.927 3.934", "H 2.083 -2.211 -0.157", "H 2.536 -0.518 -1.217", "H 0.207 2.087 -1.441", "H 0.750 1.420 -0.142", "H 3.355 0.518 -2.183", "H 1.855 0.952 -1.630"], "the products' complex": ["F 1.290 -2.178 -0.999", "Si 1.019 -0.935 -1.954", "F 1.914 -1.183 -3.246", "F -0.488 -1.084 -2.441", "Si 2.364 1.392 -0.356", "F 3.189 2.309 0.771", "F 3.612 0.300 -0.525", "F 2.843 2.339 -1.631", "O 1.258 0.459 -1.285", "O -0.799 -0.388 0.846", "C -1.756 0.375 0.344", "C -3.112 -0.237 0.177", "O -1.498 1.537 0.033", "O 0.902 2.534 -0.054", "O 1.749 0.370 1.151", "O -1.281 -2.846 1.347", "H -1.534 -3.339 0.548", "H -3.035 -1.096 -0.508", "H -3.467 -0.621 1.146", "H -3.817 0.500 -0.222", "H -0.029 2.129 0.004", "H 1.001 3.171 0.673", "H 1.958 0.732 2.029", "H 0.791 0.104 1.144", "H -2.015 -2.984 1.968", "H -1.061 -1.361 1.039"], "saddle 5": ["F 3.278 -1.481 0.164", "Si 2.042 -0.427 0.376", "F 1.782 -0.729 1.935", "F 2.873 0.944 0.215", "Si 0.820 -1.046 -1.489", "F -0.781 -1.044 -1.480", "F 1.319 -2.386 -2.218", "F 1.146 0.044 -2.641", "O 0.394 0.907 0.828", "O -0.086 1.547 -0.352", "C 0.203 2.885 -0.382", "C -0.218 3.451 -1.703", "O 0.736 3.466 0.530", "O -2.157 -2.432 1.195", "O 0.421 -2.710 0.309", "O -1.680 0.139 1.911", "H -2.825 -2.510 0.494", "H 0.675 3.487 -2.348", "H -0.583 4.476 -1.552", "H -0.981 2.831 -2.189", "H -1.598 0.179 2.877", "H -0.509 0.546 1.308", "H 0.585 -3.611 -0.009", "H -0.513 -2.697 0.627", "H -2.463 -3.020 1.905", "H -1.881 -0.809 1.689"], "intermediate 5": ["F -0.163 1.839 1.305", "Si 1.012 0.902 1.955", "F 2.061 2.209 2.107", "F 0.768 0.786 3.558", "Si 2.787 -0.149 0.806", "F 4.089 -0.255 1.750", "F 3.293 0.711 -0.455", "F 2.627 -1.642 0.239", "O 0.196 -0.601 1.560", "O -1.174 -0.700 2.035", "C -2.042 -0.919 1.041", "C -3.433 -1.097 1.566", "O -1.730 -0.973 -0.138", "O 0.404 -0.193 -1.438", "O 0.066 2.339 -1.544", "O 0.408 -1.410 -3.693", "H 1.272 -1.364 -4.136", "H -4.093 -0.388 1.045", "H -3.762 -2.118 1.317", "H -3.487 -0.943 2.650", "H 0.281 0.822 -1.550", "H -0.365 -0.536 -0.884", "H 0.866 2.821 -1.811", "H -0.056 2.550 -0.600", "H 0.398 -0.655 -2.354", "H -0.221 -1.034 -4.330"], "saddle 6": ["F 3.304 -0.541 -2.115", "Si 2.061 0.222 -1.392", "F 1.579 1.480 -2.297", "F 2.987 1.088 -0.364", "Si 0.493 -1.315 -2.493", "F 0.781 -1.370 -4.085", "F 0.602 -2.864 -2.055", "F -1.086 -1.007 -2.431", "O 1.075 -0.517 -0.246", "O 1.339 -0.252 1.333", "C 0.882 0.921 1.739", "C 1.165 1.140 3.203", "O 0.328 1.742 1.022", "O -3.023 -0.351 -0.047", "O -1.699 1.627 -0.777", "O -1.329 -1.991 0.892", "H -2.480 0.506 -0.375", "H 1.997 1.859 3.273", "H 0.275 1.587 3.668", "H 1.446 0.212 3.716", "H -3.465 -0.743 -0.822", "H -1.366 -2.857 0.454", "H -0.907 1.654 -0.187", "H -2.174 2.458 -0.614", "H -0.443 -1.642 0.688", "H -2.342 -1.047 0.315"], "intermediate 6": ["F 0.286 -0.235 -2.397", "Si -0.568 -1.381 -1.653", "F -0.847 -2.462 -2.812", "F -2.002 -0.697 -1.410", "Si 0.493 -2.324 0.208", "F -0.965 -2.156 1.125", "F 1.869 -2.447 -0.775", "F 0.425 -3.942 0.400", "O -2.057 -0.011 2.346", "O -2.565 0.801 1.285", "C -1.599 1.430 0.578", "C -2.190 2.368 -0.424", "O -0.417 1.228 0.772", "O 3.174 0.243 0.679", "O 1.372 -1.466 1.344", "O 1.797 1.786 -0.673", "H 3.874 -0.179 0.148", "H -3.243 2.136 -0.628", "H -1.593 2.324 -1.344", "H -2.119 3.387 -0.009", "H 1.646 1.404 -1.554", "H -1.709 -0.813 1.879", "H 2.514 -0.484 0.963", "H 0.881 -1.144 2.117", "H 2.619 0.925 0.047", "H 0.924 1.710 -0.212"], "intermediate 7": ["F 2.808 0.099 -1.331", "Si 1.332 0.552 -2.029", "F 2.082 1.370 -3.220", "F -0.206 0.920 -2.739", "Si 0.906 -1.733 -2.279", "F 2.047 -2.498 -3.120", "F 0.868 -2.518 -0.876", "F -0.460 -2.155 -3.013", "O -2.556 0.444 -1.488", "O -2.042 -0.598 -0.653", "C -1.783 -0.190 0.613", "C -1.247 -1.325 1.427", "O -1.950 0.952 0.989", "O 1.728 0.989 1.749", "O -0.281 1.635 3.066", "O 0.934 1.400 -0.642", "H -1.757 0.671 -2.027", "H -0.164 -1.162 1.550", "H -1.414 -2.293 0.942", "H -1.714 -1.298 2.420", "H 0.888 1.239 2.359", "H 1.909 0.038 1.862", "H 0.065 1.832 -0.620", "H -1.015 1.417 2.442", "H -0.424 1.077 3.847", "H 1.446 1.134 0.770"], "saddle 7": ["F -0.666 0.013 -2.640", "Si -0.861 -1.485 -2.092", "F -0.650 -2.413 -3.388", "F -2.432 -1.607 -1.785", "Si 0.610 -2.011 -0.351", "F -0.683 -1.986 0.777", "F 1.849 -1.966 -1.503", "F 0.912 -3.571 0.002", "O -2.314 0.014 1.525", "O -2.347 0.765 0.310", "C -1.549 1.856 0.338", "C -1.716 2.666 -0.909", "O -0.809 2.122 1.264", "O 3.663 0.203 -0.067", "O 1.412 -0.862 0.591", "O 0.654 0.286 2.571", "H 4.023 0.707 0.681", "H -2.088 3.661 -0.620", "H -2.411 2.197 -1.615", "H -0.727 2.791 -1.373", "H 0.179 -0.305 3.179", "H -1.727 -0.744 1.280", "H 2.312 -0.476 0.306", "H 1.025 -0.349 1.566", "H 4.350 -0.449 -0.282", "H -0.010 0.944 2.235"], "saddle 8": ["F -0.903 2.275 -0.258", "Si 0.545 1.543 -0.075", "F 1.356 2.927 -0.563", "F 0.890 1.691 1.513", "Si 2.182 0.332 -1.232", "F 3.463 0.002 -0.274", "F 2.889 1.120 -2.440", "F 1.844 -1.124 -1.825", "O -0.252 -0.072 0.061", "O -1.594 -0.115 0.607", "C -2.538 -0.218 -0.352", "C -3.902 -0.296 0.265", "O -2.295 -0.232 -1.542", "O 0.008 0.940 -2.671", "O 2.978 -1.330 2.217", "O 0.717 -2.049 1.474", "H 0.336 -1.289 0.922", "H -4.449 0.619 -0.011", "H -4.431 -1.157 -0.169", "H -3.858 -0.385 1.357", "H -0.246 1.757 -3.127", "H -0.831 0.515 -2.390", "H 2.940 -0.716 2.969", "H 3.347 -0.812 1.477", "H 1.677 -1.739 1.831", "H 0.128 -2.185 2.238"], "saddle 9": ["F -0.219 -2.078 0.590", "Si 1.103 -1.059 0.404", "F 2.148 -2.136 1.128", "F 2.265 0.151 0.323", "Si 1.528 -1.798 -1.803", "F 0.280 -2.374 -2.658", "F 2.245 -0.764 -2.821", "F 2.554 -3.055 -1.838", "O -0.174 0.313 -0.255", "O -0.241 0.361 -1.682", "C 0.090 1.592 -2.206", "C 0.492 2.674 -1.265", "O 0.019 1.652 -3.411", "O -1.821 -0.585 2.961", "O -2.478 0.250 0.480", "O 0.606 -0.323 2.030", "H -1.288 0.260 0.074", "H 1.370 2.352 -0.688", "H 0.718 3.576 -1.845", "H -0.319 2.870 -0.548", "H -2.056 -1.490 3.228", "H -2.036 -0.021 3.723", "H -2.420 -0.077 1.417", "H -2.988 -0.415 -0.012", "H 0.942 0.562 2.253", "H -0.320 -0.443 2.420"], "saddle 10": ["F 2.944 1.966 0.567", "Si 1.708 0.888 0.509", "F 2.588 -0.465 1.000", "F 0.505 1.949 0.042", "Si 1.939 0.106 -1.707", "F 0.995 0.757 -2.845", "F 3.426 0.371 -2.294", "F 1.765 -1.485 -1.930", "O -0.209 -0.668 0.490", "O -0.847 -0.619 -0.787", "C -1.972 0.127 -0.777", "C -2.528 0.243 -2.159", "O -2.430 0.641 0.225", "O -1.268 1.214 2.559", "O 0.358 -3.166 0.629", "O 1.101 1.038 2.144", "H 0.030 -1.664 0.558", "H -2.132 -0.533 -2.825", "H -3.624 0.193 -2.107", "H -2.241 1.233 -2.549", "H -1.715 0.953 1.703", "H -1.525 2.135 2.741", "H 0.569 -3.448 1.535", "H 1.159 -3.357 0.114", "H 1.501 0.437 2.793", "H -0.097 1.155 2.369"]}, "run_times": ["search by a learned potential (OrbMol-v2) plus a model of solvation (26 atoms): 986 s on 32 vCPUs (AMD EPYC).", "convergence of saddles, with the descents to their ends, by B3LYP-D4 in C-PCM water, in PySCF, 18 runs (26 atoms): 339 to 1,766 s each on 16 vCPUs (AMD EPYC, Intel Xeon).", "relaxation of the lowest candidates by B3LYP-D4 in C-PCM water, in PySCF, 11 runs (26 atoms): 68 to 794 s each on 16 vCPUs (AMD EPYC, Intel Xeon).", "vibrations by B3LYP-D4 in C-PCM water, in PySCF, 21 runs (26 atoms): 567 to 1,096 s each on 32 vCPUs (AMD EPYC, Intel Xeon).", "def2-TZVPD single points in PySCF, in four functionals in SMD water, and in ωB97M-V also in C-PCM and a vacuum, 23 runs (26 atoms): 715 to 1,545 s each on 8 vCPUs (AMD EPYC, Intel Xeon).", "search by a learned potential (OrbMol-v2) plus a model of solvation, 3 runs (18 to 26 atoms): 284 to 730 s each on 16 vCPUs (AMD EPYC).", "relaxed scan of a bond by B3LYP-D4 in C-PCM water, in PySCF (26 atoms): 903 s on 16 vCPUs (AMD EPYC).", "search by a learned potential (OrbMol-v2) plus a model of solvation, 4 runs (8 to 9 atoms): 22 to 279 s each on 4 vCPUs (AMD EPYC).", "relaxation of the lowest candidates by B3LYP-D4 in C-PCM water, in PySCF, 5 runs (8 to 18 atoms): 30 to 391 s each on 4 vCPUs (AMD EPYC).", "vibrations by B3LYP-D4 in C-PCM water, in PySCF, 4 runs (8 to 9 atoms): 50 to 212 s each on 4 vCPUs (AMD EPYC, Intel Xeon).", "vibrations by B3LYP-D4 in C-PCM water, in PySCF (18 atoms): 214 s on 16 vCPUs (AMD EPYC).", "def2-TZVPD single points in PySCF, in four functionals in SMD water, and in ωB97M-V also in C-PCM and a vacuum, 5 runs (8 to 18 atoms): 44 to 325 s each on 4 vCPUs (AMD EPYC)."]}